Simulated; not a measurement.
{"formula": "Mn2CoPt9", "space_group": "P4/mmm", "property": "electric field gradients and quadrupole couplings", "method": {"name": "r²SCAN", "program": "dft", "known_error": "These runs use the DFT code's usual PAW data, as the ground state did."}, "notes": ["The gradients are for atoms at rest. Vzz is the tensor's principal value of largest size. A coupling is the size of eQVzz/h, for the isotope's tabulated quadrupole moment Q (Stone, IAEA, INDC(NDS)-0833, 2021). A site's number counts its element's sites in the structure's order.", "Spin–orbit coupling is left out, which can move the gradients at and beside Pt. In our tests it moved some heavy elements' by next to nothing, and Bi's in Bi₂Se₃ by over half.", "The gradients are those of the magnetic state, whose order, uneven filling of the orbitals or slight distortion can give a site a gradient or an asymmetry that the structure's symmetry forbids. Where it makes a site's atoms differ, the largest is given. An NQR line leaves out the hyperfine field of that order, which would split it.", "The remaining notes are on the crystal's structure and ground state.", "r²SCAN puts the magnetic metals Cr, Fe and Co too low in energy beside many of their compounds, so one that has been made can seem unstable, most of all where that element is among its competing phases.", "r²SCAN can give a metal moments that are too large, or that the real one lacks, and can choose the wrong order."], "caution": "Some of these results are doubtful; see the notes after them.", "values": {"sites": {"Mn": {"Vzz_1e21_V_per_m2": 0.01}, "Co": {"Vzz_1e21_V_per_m2": -3.97, "asymmetry": 0.0, "isotope": "59Co", "quadrupole_coupling_size_MHz": 40.3, "highest_NQR_line_MHz": 8.65}, "Pt1": {"Vzz_1e21_V_per_m2": -6.25, "asymmetry": 0.0, "Vzz_axis": "along c"}, "Pt2": {"Vzz_1e21_V_per_m2": -3.48, "asymmetry": 0.65, "Vzz_axis": "at right angles to c"}, "Pt3": {"Vzz_1e21_V_per_m2": -3.05, "asymmetry": 0.0, "Vzz_axis": "along c"}, "Pt4": {"Vzz_1e21_V_per_m2": -3.73, "asymmetry": 0.48, "Vzz_axis": "at right angles to c"}}}, "structure": {"cell": {"a": 3.891, "c": 11.734}, "sites": [["Mn", "2g", 0, 0, 0.3334], ["Co", "1a", 0, 0, 0], ["Pt", "1c", 0.5, 0.5, 0], ["Pt", "2e", 0, 0.5, 0.5], ["Pt", "2h", 0.5, 0.5, 0.332], ["Pt", "4i", 0, 0.5, 0.1638]], "relaxed_in": "r²SCAN", "starting_structure": "a calculated one from the Alexandria database"}, "ground_state": {"method": "r²SCAN", "program": "dft", "energy_above_hull_meV_per_atom": 4, "magnetic_order": "ferromagnetic", "kind_of_order_is_decided_in_this_method": false}, "notes_on_the_results": {"notes": ["At Pt1, a coarser mesh of k-points changes the gradient by 5%.", "At Pt4, a coarser mesh of k-points changes the gradient by 6%.", "The gradient at Pt1, Pt2, Pt3 and Pt4 is what is left of large parts that cancel.", "At Mn and Co, a coarser mesh of k-points may change the gradient by up to a quarter, or by 0.04 × 10²¹ V/m² where it is small.", "We haven't compared a gradient at Pt1, Pt2, Pt3 and Pt4 with measurement, so the known error doesn't cover it.", "At Mn the asymmetry comes out as 0.00, and 55Mn's coupling and highest NQR line as 0.102 and 0.031 MHz. Only Vzz is given as a value, and it shows only that the gradient is near zero, since in a metal so small a one may be mostly the k-mesh's noise.", "The remaining notes are on the crystal's structure and ground state.", "The magnetic order is undecided, since the lowest states are too close to rank with confidence."]}, "run_times": {"this_property": ["r²SCAN single point with electric field gradients (12 atoms, 1,024 k-points, spin-polarised): 1.7 min on 16 vCPUs (Intel Xeon).", "r²SCAN single point with electric field gradients on a coarser k-mesh as a check (12 atoms, 486 k-points, spin-polarised): 3.4 min on 4 vCPUs (Intel Xeon).", "Together these used 41 vCPU-minutes."]}}